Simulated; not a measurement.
{"material": "amorphous B₇₃C₂₇ at 1.938 g/cm³", "family": "covalent amorphous films", "design": {"base": "B", "second": "C", "second_percent": 27, "third": null, "third_percent": 0, "fourth": null, "fourth_percent": 0, "packing": 72}, "nominal_atomic_percent": {"B": 73.0, "C": 27.0}, "method": "One cell of this glass, which learned potentials quenched from the melt and DFT then relaxed. One cell's values scatter about the glass's. Springs hindered gas molecules from forming while it was hot, and where there is Si they also hinder any O from bonding to C or H. The density is an input. So fast a quench leaves far more dangling bonds than a real film has, and the composition may really crystallise or unmix. VASP then calculated the cells in r²SCAN+rVV10 at one k-point, without spin. A cell counts as relaxed if no force is over 0.15 eV/Å. A learned potential proposes how the ions follow a strain or a field, and directions in which it slides are pinned. That can leave one cell's modulus a fifth too high. The moduli are Voigt's averages, an upper bound. Neighbours are counted within 0.4 Å of the sum of their covalent radii but not across four-membered rings, and their means are over the atoms other than hydrogen. The mean bond length averages each kind of bond's median, and leaves out bonds to hydrogen. The formation energy is from the elements' crystals and molecules, whose runs had their own cutoff and k-meshes, with no correction. The electrons' responses are plain r²SCAN's. The spectrum is of independent electrons on a finer mesh, with the empty bands raised by HSE06's shift. The index is at 633 nm, from ε∞ in a finite field, with that spectrum's dispersion. A defect's absorption can pull a cell's index below √ε∞.", "check_against_measurements": {"summary": "Against measurements on deposited films, at their measured densities, this method's mean error, and its root-mean-square error in a change, were: Young's modulus 15% high and 31% (9 cases, and 4 with no value); index 31% high and 76% (10 cases, and 7 with no value); dielectric constant κ 4% low and 23% (13 cases, and 1 with no value). Over amorphous materials of all sorts, they were 1% high and 2% for 50 bond lengths, and 1% high and 13% for 53 coordination numbers. The index did no better than predicting no change. No formation energy or thermal conductivity was compared.", "properties": {"Young's modulus": {"bar": "missed, with an error in a change of 31%, against a bar of 22% and 143% for predicting no change", "least_change_taken_as_resolved": "37%"}, "dielectric constant κ": {"bar": "missed, with an error in a change of 23%, against a bar of 15% and 40% for predicting no change", "least_change_taken_as_resolved": "27%"}, "mean bond length": {"bar": "missed, with an error in a change of 2.7% among films, against a bar of 2% and 22% for predicting no change", "least_change_taken_as_resolved": "4%"}, "mean coordination number": {"bar": "missed, with an error in a change of 13% (15% among films), against a bar of 10% and 69% for predicting no change", "least_change_taken_as_resolved": "17%"}}, "failed": {"refractive index": "an error in a change of 76%, against a bar of 3.5% and 18% for predicting no change"}}, "atoms_in_the_cell": {"B": 74, "C": 27}, "density_g_per_cm3": 1.938, "youngs_modulus_gpa": 206.996, "mean_coordination": 4.515, "mean_bond_length_angstrom": 1.71, "formation_energy_ev_per_atom": 0.39, "pressure_gpa": -5.793, "bulk_modulus_gpa": 120.103, "shear_modulus_gpa": 85.341, "failures": [], "structure_from_the_learned_potential": {"cubic_cell_side_angstrom": 9.876, "positions_angstrom": {"B": [[0.672, 0.164, 2.79], [6.444, 3.384, 0.509], [1.29, 8.01, 8.297], [8.666, 4.493, 2.728], [0.166, 1.905, 4.775], [1.54, 5.52, 6.711], [6.745, 7.904, 9.477], [6.198, 2.957, 6.829], [0.879, 4.191, 1.14], [8.996, 4.779, 8.623], [2.71, 0.01, 0.443], [0.469, 3.93, 8.056], [8.136, 0.64, 0.937], [5.261, 3.785, 8.063], [8.465, 3.143, 8.292], [8.131, 2.029, 3.867], [2.795, 6.914, 9.263], [7.038, 9.353, 4.59], [1.299, 3.843, 6.407], [9.129, 1.203, 2.519], [8.631, 6.159, 7.514], [0.748, 4.947, 9.431], [8.746, 3.251, 5.207], [7.997, 3.684, 1.179], [0.083, 0.692, 6.038], [7.621, 6.498, 1.703], [0.588, 8.537, 1.467], [1.394, 2.597, 7.62], [1.55, 3.172, 9.271], [5.117, 0.873, 6.911], [8.261, 6.152, 9.272], [5.676, 5.795, 0.1], [4.767, 4.536, 6.174], [8.032, 7.573, 7.832], [8.01, 6.95, 3.821], [8.927, 9.269, 2.449], [7.599, 4.388, 9.468], [1.546, 6.219, 0.387], [3.107, 5.757, 7.795], [3.411, 1.551, 6.847], [9.113, 2.236, 1.008], [9.835, 0.654, 8.506], [2.888, 3.256, 6.708], [1.149, 8.114, 6.278], [3.186, 2.749, 8.33], [6.904, 1.277, 6.415], [5.985, 6.956, 5.484], [6.508, 9.478, 6.987], [3.95, 1.07, 8.432], [0.767, 4.01, 3.816], [0.47, 6.875, 4.275], [6.629, 4.505, 1.857], [8.574, 1.608, 9.24], [4.776, 6.781, 1.334], [6.872, 4.405, 4.658], [4.026, 8.177, 9.472], [8.465, 1.547, 5.631], [8.872, 8.616, 0.696], [7.785, 6.09, 6.168], [1.516, 6.224, 8.417], [0.406, 9.032, 9.478], [2.933, 6.875, 1.196], [4.782, 9.125, 6.154], [2.215, 0.358, 7.138], [7.926, 2.699, 6.797], [9.478, 8.384, 4.389], [0.824, 1.419, 1.535], [8.537, 9.691, 9.174], [1.246, 0.41, 4.554], [5.707, 1.96, 5.182], [7.251, 1.954, 0.495], [0.335, 6.862, 7.219], [4.379, 0.911, 5.355], [2.794, 0.736, 5.264]], "C": [[1.257, 7.069, 1.671], [8.074, 8.542, 3.692], [7.145, 6.054, 4.862], [7.071, 1.095, 4.722], [0.885, 1.119, 7.415], [5.33, 7.403, 9.804], [3.885, 6.753, 6.871], [8.746, 6.097, 2.731], [7.975, 7.316, 0.428], [3.663, 8.18, 6.804], [4.88, 6.117, 6.133], [0.456, 3.447, 5.116], [6.087, 8.534, 5.559], [0.327, 9.166, 5.496], [5.943, 4.425, 9.296], [2.381, 8.701, 7.168], [0.486, 6.253, 2.769], [1.351, 0.014, 1.021], [6.086, 5.898, 1.761], [0.688, 4.718, 2.568], [3.805, 9.765, 9.42], [3.793, 4.239, 7.62], [1.027, 6.616, 5.736], [7.352, 8.828, 8.242], [0.956, 2.7, 0.774], [7.931, 3.631, 3.848], [5.703, 3.582, 5.371]]}}, "structure_relaxed_by_dft": {"cubic_cell_side_angstrom": 9.876, "positions_angstrom": {"B": [[0.626, 0.21, 2.757], [6.565, 3.245, 0.437], [1.282, 8.018, 8.25], [8.587, 4.526, 2.711], [0.181, 1.869, 4.74], [1.563, 5.518, 6.692], [6.586, 8.02, 9.537], [6.194, 2.849, 6.901], [0.888, 4.207, 1.137], [9.079, 4.853, 8.583], [2.743, 0.025, 0.577], [0.507, 3.909, 8.002], [8.061, 0.414, 1.156], [5.279, 3.705, 8.095], [8.527, 3.346, 8.147], [8.128, 2.042, 3.828], [2.826, 6.835, 9.309], [7.013, 9.371, 4.587], [1.345, 3.829, 6.377], [9.071, 1.223, 2.474], [8.602, 6.33, 7.608], [0.816, 4.918, 9.373], [8.809, 3.211, 5.156], [8.07, 3.62, 1.179], [0.116, 0.659, 6.014], [7.66, 6.55, 1.581], [0.564, 8.551, 1.396], [1.369, 2.571, 7.565], [1.575, 3.127, 9.191], [5.126, 0.867, 6.871], [8.207, 6.087, 9.291], [5.758, 5.743, 0.113], [4.835, 4.561, 6.23], [8.013, 7.652, 8.474], [8.041, 6.988, 3.803], [8.858, 9.299, 2.431], [7.619, 4.406, 9.422], [1.475, 6.231, 0.343], [3.159, 5.764, 7.815], [3.493, 1.519, 7.049], [9.096, 2.263, 0.794], [0.028, 0.615, 8.587], [2.911, 3.258, 6.751], [1.144, 8.096, 6.292], [3.191, 2.76, 8.353], [6.874, 1.236, 6.433], [6.036, 6.974, 5.521], [6.429, 9.462, 7.01], [3.912, 1.012, 8.545], [0.78, 4.055, 3.792], [0.428, 6.847, 4.305], [6.727, 4.404, 1.771], [8.584, 1.706, 8.888], [4.755, 6.662, 1.34], [6.922, 4.416, 4.712], [3.999, 8.149, 9.55], [8.48, 1.519, 5.556], [8.856, 8.774, 0.643], [7.857, 6.098, 6.196], [1.554, 6.206, 8.402], [0.518, 9.118, 9.489], [2.924, 6.852, 1.193], [4.799, 9.129, 6.193], [2.27, 0.338, 7.312], [7.954, 2.553, 6.837], [9.379, 8.313, 4.437], [0.714, 1.45, 1.469], [7.933, 0.142, 9.27], [1.197, 0.382, 4.447], [5.708, 1.984, 5.224], [7.384, 1.719, 0.256], [0.333, 6.895, 7.262], [4.241, 1.016, 5.434], [2.78, 0.669, 4.893]], "C": [[1.228, 7.079, 1.63], [8.013, 8.569, 3.683], [7.223, 6.064, 4.9], [7.043, 1.103, 4.717], [0.917, 1.079, 7.376], [5.275, 7.344, 9.835], [3.897, 6.738, 6.848], [8.726, 6.135, 2.653], [7.981, 7.437, 0.304], [3.673, 8.18, 6.773], [4.899, 6.123, 6.116], [0.514, 3.406, 5.063], [6.126, 8.538, 5.593], [0.305, 9.131, 5.468], [5.954, 4.358, 9.302], [2.418, 8.695, 7.192], [0.466, 6.278, 2.754], [1.382, 0.058, 1.144], [6.164, 5.836, 1.692], [0.749, 4.761, 2.542], [3.832, 9.743, 9.55], [3.851, 4.241, 7.623], [1.041, 6.59, 5.732], [7.113, 8.95, 8.369], [0.92, 2.729, 0.703], [7.954, 3.656, 3.868], [5.789, 3.608, 5.469]]}}, "run_times": ["melt and quenches on learned NEPs in LAMMPS, and an anneal on PET-MAD-S 1.6, 6 runs (99 to 101 atoms): 3,958 to 4,225 s each on 4 vCPUs (Intel Xeon).", "r²SCAN+rVV10 relaxation in VASP, 6 runs (99 to 101 atoms): 392 to 962 s each on 16 vCPUs (AMD EPYC, Intel Xeon).", "r²SCAN response to a field in VASP, 2 runs (99 atoms): 570 to 698 s each on 16 vCPUs (Intel Xeon).", "r²SCAN response to a field in VASP (again, by damped steps, as the Born charges had missed their sum rule) (99 atoms): 1,483 s on 16 vCPUs (Intel Xeon).", "r²SCAN+rVV10 force constants in VASP, 2 runs (99 atoms): 543 to 643 s each on 16 vCPUs (AMD EPYC).", "r²SCAN+rVV10 elastic constants in VASP, 6 runs (99 to 101 atoms): 712 to 1,481 s each on 16 vCPUs (AMD EPYC, Intel Xeon).", "HSE06 levels in VASP, 4 runs (99 to 101 atoms): 53 to 122 s each on 16 vCPUs (AMD EPYC).", "r²SCAN optical spectrum in VASP, 4 runs (99 to 101 atoms): 155 to 268 s each on 16 vCPUs (AMD EPYC, Intel Xeon).", "r²SCAN response to a field in VASP, with no result, 2 runs: 31 to 45 s each on 16 vCPUs (AMD EPYC)."]}